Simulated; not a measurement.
{"formula": "W2MnFe5B2", "space_group": "P4/mbm", "property": "relaxed structure and formation energy", "method": {"name": "r²SCAN", "program": "dft", "known_error": "On magnetic metals in our tests, it missed measured formation enthalpies by 0.08 eV per atom and volumes by 2% on average. Its competing phases and elements may have used any of our builds. Put on one zero, their energies agreed within 0.13 meV per atom in nine of ten, but about one magnetic run in fifty ended in another state."}, "notes": ["A learned potential took the relaxation's first steps, and DFT finished it. No distortion of lower symmetry was looked for, except any that an order of spins or orbitals brings, so the crystal may be unstable against one.", "The values with spin–orbit coupling rest on a further run, with no atom moved and the spins started along c. All the others leave it out.", "The hull is built from a list of measured and predicted phases of these elements, in the same method. Most of those were relaxed by a learned potential and then loosely by DFT, which in a few left the potential's cell as it was.", "In our tests the cohesive energies of 22 transition metals missed by 0.4 eV per atom on average, and a compound carries its elements' errors in proportion.", "The states at the Fermi level are averaged over about 0.1 eV.", "A label such as Fe1 counts that element's sites, in the structure's order.", "Our list of phases has no other structure of this formula, so none was compared.", "r²SCAN puts the magnetic metals Cr, Fe and Co too low in energy beside many of their compounds, so one that has been made can seem unstable, most of all where that element is among its competing phases. In our tests, the formation energies of CoSb, Co₂P, Zr₂Co, HfCo₂, FeGe, FeSi and Cr₃Si lay about 0.1 to 0.2 eV per atom above measured ones, but those of Pt's alloys with Cr or Fe (CrPt₃, FePt, FePt₃ and Fe₃Pt) lay about as far below.", "r²SCAN can give a metal moments that are too large, or that the real one lacks, and can choose the wrong order."], "caution": "Some of these results are doubtful; see the notes after them.", "values": {"formation_energy_eV_per_atom": -0.037, "energy_above_hull_meV_per_atom": 179, "cohesive_energy_eV_per_atom": 5.52, "band_gap_eV": 0.0, "states_at_fermi_level_per_eV_per_atom": 0.65, "unenhanced_sommerfeld_coefficient_mJ_per_K2_per_mol_of_atoms": 1.52, "density_g_per_cm3": 11.33, "volume_Å3_per_atom": 10.61, "magnetic_order": "ferrimagnetic", "kind_of_order_is_decided_in_this_method": false, "net_moment_μB_per_formula_unit": 0.87, "formation_energy_with_spin_orbit_eV_per_atom": -0.03, "band_gap_with_spin_orbit_eV": 0.0, "states_at_fermi_level_with_spin_orbit_per_eV_per_atom": 0.65, "dimensions_of_bonding": 3, "is_polar": false, "nearest_neighbours_Å": {"Fe–B": 2.07, "W–B": 2.4, "Mn–Fe": 2.43}, "neighbours": {"W": "3 B (1 at 2.40 and 2 at 2.56 Å), 10 Fe (2 at 2.59, 4 at 2.63 and 4 at 2.70 Å), 2 W at 2.99 Å and 2 Mn at 3.10 Å", "Mn": "8 Fe at 2.43 Å, 2 Mn at 2.99 Å and 4 W at 3.10 Å", "Fe1": "4 B at 2.07 Å, 4 Fe at 2.45 Å and 4 W at 2.59 Å", "Fe2": "2 B at 2.07 Å (92° apart), 2 Mn at 2.43 Å, 4 Fe (1 at 2.45, 1 at 2.57 and 2 at 2.71 Å) and 4 W (2 at 2.63 and 2 at 2.70 Å)", "B": "6 Fe at 2.07 Å and 3 W (1 at 2.40 and 2 at 2.56 Å)"}, "lowest_mixture_of_other_formulas": [{"formula": "W2MnB2", "space_group": "P4/mbm", "share_of_atoms": 0.5, "formation_energy_eV_per_atom": -0.431, "structure_is_from": "the Materials Project"}, {"formula": "Fe", "share_of_atoms": 0.5}], "energy_above_that_mixture_meV_per_atom": 179}, "structure": {"cell": {"a": 8.426, "c": 2.987}, "sites": [["W", "4g", 0.1779, 0.6779, 0], ["Mn", "2a", 0, 0, 0], ["Fe", "2c", 0, 0.5, 0.5], ["Fe", "8j", 0.0678, 0.217, 0.5], ["B", "4g", 0.3792, 0.8792, 0]], "relaxed_in": "r²SCAN", "before_relaxation": {"source": "a calculated one from the Alexandria database", "space_group": "P4/mbm", "cell": {"a": 8.504, "c": 2.926}, "sites": [["W", "4g", 0.1777, 0.6777, 0], ["Mn", "2a", 0, 0, 0], ["Fe", "2c", 0, 0.5, 0.5], ["Fe", "8j", 0.068, 0.2164, 0.5], ["B", "4g", 0.3786, 0.8786, 0]]}}, "notes_on_the_results": {"notes": ["The formation energy is relative to bcc W, antiferromagnetic δ-Mn (lower in r²SCAN than its usual form), ferromagnetic bcc Fe and α-rhombohedral B.", "The magnetic order is undecided, since the lowest states are too close to rank with confidence.", "A non-collinear magnetic order, of which none was calculated, is likely to be lower."]}, "run_times": {"relaxation_and_ground_state": ["The learned potential PET-OMat, first guess at the structure, which DFT may not use (20 atoms): 9 s on 4 vCPUs (AMD EPYC).", "r²SCAN single point, 2 runs (spin-polarised): 2.7 min (20 atoms, 40 k-points) and 10 min (40 atoms, 72 k-points, light settings) on 16 vCPUs (Intel Xeon).", "r²SCAN relaxation, 10 runs (spin-polarised): from 36 s (20 atoms, 224 k-points, 7 steps) to 6.1 min (40 atoms, 175 k-points, 7 steps) on 16 vCPUs, summing to 27 min.", "r²SCAN single point, 9 runs (20 atoms, light settings): from 22 s (144 k-points) to 52 s (144 k-points, spin-polarised) on 4 vCPUs (Intel Xeon), summing to 6.2 min.", "r²SCAN single point, 59 runs (spin-polarised): from 8 s (20 atoms, 144 k-points, light settings) to 2.1 min (40 atoms, 72 k-points, light settings) on 16 vCPUs, summing to 34 min.", "r²SCAN relaxation, with its SCF unconverged (20 atoms, 396 k-points, spin-polarised, 4 steps): 12 min on 16 vCPUs (Intel Xeon).", "r²SCAN relaxation (20 atoms, 396 k-points, spin-polarised, 10 steps): 40 min on 16 vCPUs (AMD EPYC).", "r²SCAN single point with band energies (20 atoms, 396 k-points, bands at 158 k-points, spin-polarised): 73 s on 16 vCPUs (Intel Xeon).", "r²SCAN single point with density of states (20 atoms, 108 k-points, 864-point k-mesh for the density of states, spin-polarised): 38 s on 16 vCPUs (Intel Xeon).", "r²SCAN+SOC single point with density of states (20 atoms, 108 k-points, 864-point k-mesh for the density of states): 3.1 min on 16 vCPUs (Intel Xeon).", "Together these used 35 vCPU-hours."]}}